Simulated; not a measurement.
{"formula": "CsNdTa2O7", "space_group": "P4/mmm", "property": "infrared spectrum", "method": {"name": "r²SCAN, from the harmonic vibrations at Γ and the Born charges", "program": "our DFT code", "known_error": "In our tests of r²SCAN on 200 measured infrared and Raman lines of 41 crystals, half of the frequencies were within 1.6% and nine in ten within 7%, soft ones worst, but no intensity was compared with a measurement; none of those tests used our PAW files with 4f in the core."}, "notes": ["By symmetry, the optical modes are 3A1g + B1g + 4Eg, seen in Raman spectra alone; 5A2u + 6Eu, seen in infrared spectra alone; and B2u, seen in neither.", "Only a few kinds of bond are examined in naming a mode's motion, so it may also stretch others.", "The lines are at their harmonic, transverse frequencies, and a negative one is imaginary. Stability away from Γ wasn't calculated. Intensities are areas, averaged over directions and for a mole of the formula as it's written. A relative one has the largest as 100, and is null where symmetry forbids the line. Brackets give the direction of the field that is absorbed. Only the main shares of the kinetic energy are given.", "The values leave out spin–orbit coupling.", "The remaining notes are on the crystal's structure and ground state.", "Nd is calculated as trivalent, with its 4f electrons held in the core, so their moment and levels are left out. Its PAW file is pslibrary's, regenerated with an added f projector that was set by agreement with VASP.", "The gap in r²SCAN is usually too narrow, but the 4f levels that are left out, above all Pr's and Tb's, can really lie inside a wide gap, and make the real one narrower still.", "The ground state's values with spin–orbit coupling are our DFT code's without it, plus the changes that VASP finds in r²SCAN, since our DFT code can't add it with our PAW files that hold 4f electrons in the core."], "caution": "Some of these results are doubtful; see the notes after them.", "structure": {"cell": {"a": 3.882, "c": 11.376}, "sites": [["Cs", "1a", 0, 0, 0], ["Nd", "1b", 0, 0, 0.5], ["Ta", "2h", 0.5, 0.5, 0.3036], ["O", "1d", 0.5, 0.5, 0.5], ["O", "2h", 0.5, 0.5, 0.1467], ["O", "4i", 0, 0.5, 0.3417]], "relaxed_in": "r²SCAN", "starting_structure": "a calculated one from the Open Quantum Materials Database"}, "values": {"infrared_active_lines": 11, "strongest_line_cm-1": null, "as_calculated_for_the_unstable_structure": {"strongest_line_cm-1": 661, "its_intensity_km_per_mol": 3734, "total_intensity_km_per_mol": 12144, "highest_polar_longitudinal_frequency_cm-1": 921, "lines": [{"frequency_cm-1": -39, "symmetry": "Eu (⊥ c)", "relative_intensity": 32, "raman_active": false, "kinetic_energy": "Nd 73%, O 19%"}, {"frequency_cm-1": 46, "symmetry": "Eu (⊥ c)", "relative_intensity": 3, "raman_active": false, "kinetic_energy": "Cs 80%"}, {"frequency_cm-1": 64, "symmetry": "A2u (∥ c)", "relative_intensity": 2, "raman_active": false, "kinetic_energy": "Cs 82%"}, {"frequency_cm-1": 83, "symmetry": "Eg", "relative_intensity": null, "raman_active": true, "kinetic_energy": "Ta 88%"}, {"frequency_cm-1": 118, "symmetry": "A1g", "relative_intensity": null, "raman_active": true, "kinetic_energy": "Ta 84%, O 16%"}, {"frequency_cm-1": 164, "symmetry": "A2u (∥ c)", "relative_intensity": 0, "raman_active": false, "kinetic_energy": "Nd 73%, Ta 25%"}, {"frequency_cm-1": 178, "symmetry": "Eu (⊥ c)", "relative_intensity": 29, "raman_active": false, "kinetic_energy": "O 96%"}, {"frequency_cm-1": 197, "symmetry": "Eu (⊥ c)", "relative_intensity": 84, "raman_active": false, "kinetic_energy": "O 70%, Ta 26%"}, {"frequency_cm-1": 199, "symmetry": "Eg", "relative_intensity": null, "raman_active": true, "kinetic_energy": "O 100%"}, {"frequency_cm-1": 221, "symmetry": "Eg", "relative_intensity": null, "raman_active": true, "kinetic_energy": "O 90%"}, {"frequency_cm-1": 249, "symmetry": "Eu (⊥ c)", "relative_intensity": 3, "raman_active": false, "kinetic_energy": "O 96%"}, {"frequency_cm-1": 292, "symmetry": "B2u", "relative_intensity": null, "raman_active": false, "kinetic_energy": "O 100%"}, {"frequency_cm-1": 325, "symmetry": "B1g", "relative_intensity": null, "raman_active": true, "kinetic_energy": "O 100%"}, {"frequency_cm-1": 421, "symmetry": "A2u (∥ c)", "relative_intensity": 23, "raman_active": false, "kinetic_energy": "O 84%"}, {"frequency_cm-1": 467, "symmetry": "A1g", "relative_intensity": null, "raman_active": true, "kinetic_energy": "O 92%"}, {"frequency_cm-1": 556, "symmetry": "A2u (∥ c)", "relative_intensity": 19, "raman_active": false, "kinetic_energy": "O 98%"}, {"frequency_cm-1": 649, "symmetry": "Eg", "relative_intensity": null, "raman_active": true, "kinetic_energy": "O 98%", "motion": "stretches Ta–O"}, {"frequency_cm-1": 661, "symmetry": "Eu (⊥ c)", "relative_intensity": 100, "raman_active": false, "kinetic_energy": "O 98%", "motion": "stretches Ta–O"}, {"frequency_cm-1": 860, "symmetry": "A2u (∥ c)", "relative_intensity": 29, "raman_active": false, "kinetic_energy": "O 94%", "motion": "stretches Ta–O"}, {"frequency_cm-1": 925, "symmetry": "A1g", "relative_intensity": null, "raman_active": true, "kinetic_energy": "O 92%", "motion": "stretches Ta–O"}]}}, "ground_state": {"method": "r²SCAN", "program": "our DFT code", "energy_above_hull_meV_per_atom": 32, "magnetic_order_without_4f_moments": "none"}, "notes_on_the_results": {"notes": ["The second strongest line, at 197 cm⁻¹, is 84% as strong as the strongest, so a small error could make them change places. No line or strength counts as a value, since the structure is unstable.", "The Born charges, as means over directions and each element's atoms, are 1.50 for Cs, 3.99 for Nd, 6.05 for Ta and −2.51 for O. A line's dipole needn't follow from the mean Born charges, since their principal values run from 3.06 to 4.45 for Nd and from −5.01 to −1.20 for O.", "An imaginary frequency means that in r²SCAN the crystal would distort along that vibration. Moving the atoms along the vibration at 39i cm⁻¹ would lower the space group to Amm2 or Pmm2, or further, depending on how its components are combined."]}, "run_times": {"this_property": ["Our DFT code, r²SCAN DFPT Γ-point phonons, permittivity and Born charges with their ground state (11 atoms, 100 k-points, 400-point k-mesh for the field's response in a reduced basis, 1,536-point k-mesh for the sum of the electric susceptibility): 3.1 min on 16 vCPUs (AMD EPYC)."]}}